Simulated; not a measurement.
{"formula": "RbEuBi", "space_group": "P4/nmm", "property": "band gap", "method": {"name": "HSE06, without phonons or spin–orbit coupling", "program": "our DFT code", "known_error": "In our tests on three rock-salt chalcogenides of divalent europium, HSE06's gap was 1 to 1.5 eV narrower than the measured one, and we have no test on its other compounds."}, "notes": ["The least direct gap is taken within one spin.", "With divalent europium this gap depends on the code: VASP's is usually about 0.3 eV narrower than our DFT code's.", "Spin–orbit coupling, which is left out, may narrow or close this gap.", "In our tests on 266 insulators with bismuth, it took 0.45 eV off the gap in the median, and up to 1.7.", "HSE06 with spin–orbit coupling isn't set up here for magnets.", "The remaining notes are on the crystal's structure and ground state.", "r²SCAN can make the volume of a compound of divalent Eu 5% too small.", "r²SCAN puts europium's filled 4f states too high, so the real gap may be much wider than r²SCAN's.", "The ground state's two gaps alone don't show whether spin–orbit coupling has inverted the bands.", "r²SCAN+rVV10 can choose the wrong magnetic order, or give one to a crystal that really has none."], "caution": "The crystal's structure or ground state is in some doubt; see the notes after the results.", "structure": {"origin_choice": 2, "cell": {"a": 5.545, "c": 8.737}, "sites": [["Rb", "2c", 0.25, 0.25, 0.3675], ["Eu", "2a", 0.75, 0.25, 0], ["Bi", "2c", 0.25, 0.25, 0.7919]], "relaxed_in": "r²SCAN+rVV10", "starting_structure": "a calculated one, made by putting other elements into a structure from the Materials Project or the Crystallography Open Database and relaxing it with the learned potential PET-OMat"}, "values": {"band_gap_eV": 1.22, "gap_type": "indirect", "valence_top_at": "M", "conduction_bottom_at": "Γ", "least_direct_gap_eV": 1.27, "least_direct_gap_at": "Γ", "band_gap_with_spin_orbit_eV": null}, "ground_state": {"method": "r²SCAN+rVV10", "program": "our DFT code", "energy_above_hull_meV_per_atom": 15, "band_gap_eV": 0.25, "band_gap_with_spin_orbit_eV": 0.06, "magnetic_order": "ferromagnetic", "kind_of_order_is_decided_in_this_method": false}, "notes_on_the_results": {"notes": ["Both edges belong to the majority spin.", "The remaining notes are on the crystal's structure and ground state.", "The magnetic order is undecided, since the lowest states are too close to rank with confidence.", "The gap depends on the order: in r²SCAN+rVV10 and on the same k-points, another state, with opposed spins and no net moment, has a gap that is 0.06 eV wider."]}, "run_times": {"this_property": ["Our DFT code, HSE06 single point with band energies (6 atoms, 32 k-points, bands at 3 k-points, spin-polarised): 39 s on 16 vCPUs (Intel Xeon)."]}}